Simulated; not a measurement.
{"material": "amorphous Ge₁₈Sn₁₃Sb₆Se₆₃", "nominal_atomic_percent": {"Ge": 18.0, "Sb": 6.0, "Se": 63.0, "Sn": 13.0}, "how_its_cells_were_made": "A learned potential (a NEP) cooled 6 melts of about 100 atoms (starting temperature 1200 K) at 0.7 K/ps, under 0.3 GPa, and another, PET-MAD, annealed them. VASP, in r²SCAN+rVV10 without spin, then relaxed each glass's atoms and volume at 0 K. The melts were cooled under a load, which was chosen to bring six trial glasses near their measured densities. So fast a quench leaves more disorder than a real glass has, and the composition may really crystallise or unmix.", "cell": "Number 1 of 6. One cell's values scatter about the glass's.", "atoms_in_the_cell": {"Ge": 18, "Sb": 6, "Se": 63, "Sn": 13}, "structure": {"method": "A learned potential's quench, last relaxed in r²SCAN+rVV10 by our DFT code.", "cubic_cell_side_angstrom": 14.416, "positions_angstrom": {"Ge": [[14.1, 5.96, 7.92], [5.81, 10.31, 3.76], [9.99, 5.53, 2.7], [12.66, 10.1, 12.12], [10.77, 13.89, 8.0], [2.05, 2.13, 3.81], [1.06, 0.11, 1.2], [5.7, 10.89, 6.93], [13.51, 3.38, 13.11], [4.25, 5.15, 4.06], [1.92, 2.25, 12.76], [4.3, 6.91, 0.77], [3.93, 12.7, 9.35], [4.74, 0.62, 11.12], [9.6, 10.78, 12.53], [11.83, 12.34, 4.91], [10.72, 4.53, 13.75], [1.43, 8.68, 13.56]], "Sb": [[13.89, 11.57, 1.47], [7.37, 6.14, 14.02], [11.29, 5.68, 5.86], [6.64, 0.65, 1.47], [9.09, 5.78, 10.29], [13.34, 1.08, 5.86]], "Se": [[13.09, 7.43, 9.51], [8.92, 14.09, 0.54], [7.25, 7.3, 11.62], [7.83, 11.95, 11.37], [1.75, 5.23, 8.85], [11.02, 11.84, 8.99], [3.69, 0.53, 3.46], [5.4, 3.69, 5.53], [10.57, 6.54, 0.59], [10.71, 1.03, 11.95], [5.49, 6.78, 2.84], [14.26, 1.55, 11.82], [4.25, 11.78, 5.29], [8.52, 3.94, 13.07], [12.71, 4.11, 7.55], [13.81, 13.69, 14.24], [4.96, 10.57, 9.2], [5.63, 14.41, 9.05], [2.77, 4.07, 2.59], [1.93, 7.27, 1.09], [11.55, 11.98, 13.11], [0.12, 9.84, 3.9], [7.42, 0.42, 3.99], [1.48, 2.02, 6.14], [8.83, 0.78, 8.67], [11.97, 2.87, 0.46], [8.53, 9.78, 14.35], [13.84, 6.98, 5.77], [6.62, 1.28, 12.39], [5.45, 12.76, 1.03], [2.56, 6.37, 5.15], [9.44, 7.21, 8.23], [12.15, 4.9, 11.89], [6.21, 8.9, 5.8], [8.28, 3.93, 2.15], [11.0, 10.19, 5.55], [7.3, 4.16, 9.29], [13.95, 12.95, 5.85], [2.98, 0.96, 0.03], [0.03, 1.77, 2.6], [12.71, 0.81, 8.54], [8.07, 11.38, 3.74], [1.18, 4.32, 13.66], [5.41, 7.25, 8.57], [13.48, 8.33, 13.48], [7.55, 12.34, 7.05], [3.43, 2.6, 10.97], [3.49, 13.1, 11.67], [5.13, 8.89, 14.37], [1.93, 10.89, 14.07], [4.98, 4.99, 13.95], [9.29, 3.54, 6.3], [2.52, 7.84, 11.63], [11.69, 12.67, 2.61], [11.94, 4.55, 3.59], [10.65, 9.07, 11.24], [2.15, 13.15, 7.94], [1.5, 12.74, 2.66], [13.19, 8.13, 2.98], [1.97, 9.23, 7.74], [10.39, 14.11, 5.66], [14.29, 11.02, 10.7], [9.19, 7.24, 4.06]], "Sn": [[8.6, 10.64, 8.8], [3.95, 0.08, 6.21], [3.28, 9.96, 1.85], [0.81, 8.75, 9.98], [10.73, 2.61, 9.72], [13.61, 9.63, 6.51], [7.69, 2.91, 4.43], [7.46, 5.82, 6.91], [10.74, 9.4, 2.92], [3.14, 6.95, 7.53], [7.86, 11.89, 1.28], [5.27, 5.51, 10.65], [8.55, 0.03, 11.19]]}}, "density": {"method": "The volume that VASP's r²SCAN+rVV10 gave after the learned potential's quench.", "known_error": "It was about 4% under the measured density in 32 chalcogenide glasses and films.", "g_per_cm3": 4.74}, "thermal_conductivity": {"method": "Calculated by the harmonic theory of Allen and Feldman, in r²SCAN+rVV10 without spin, by our plane-wave PAW DFT code. That relaxed the cell's atoms again at its volume, to 0.003 eV/Å, and found its force constants by perturbation theory, at 300 eV and Γ. They were interpolated to 4×4×4 wavevectors, with the long-ranged forces of the Born charges. A mode's diffusivity sums its couplings to the others by the heat flux, and we gave that sum's delta function a Gaussian's standard deviation of 0.37 meV, which is four spacings of the lower half of the modes. The modes have Bose–Einstein statistics, and the structure is frozen at every temperature. Anharmonicity, the long free paths of sound waves, any electrons' heat and a film's interfaces are left out.", "known_error": "It usually reads low, and it failed its check on changes. For about 35 chalcogenide glasses and films at room temperature, it gave a median of about 0.75 of the measured value, and 0.6 to 1.15 for eight in ten. Most bulk selenides read about 0.7, as did Ge₂Sb₂Te₅, the best-measured film, while one laboratory's films and two Te-rich glasses mostly read high. It followed the changes among bulk Ge–Ga–Se glasses, but among like tellurides it did worse than assuming none. Other temperatures are unchecked, and many such glasses soften or crystallise below 600 K.", "at_300_k_w_per_m_k": 0.16, "along_x_y_and_z_at_300_k_w_per_m_k": [0.169, 0.141, 0.17], "by_temperature_w_per_m_k": {"100 K": 0.144, "150 K": 0.153, "200 K": 0.157, "250 K": 0.159, "300 K": 0.16, "400 K": 0.161, "500 K": 0.162, "600 K": 0.162}}, "dielectric_response": {"method": "Perturbation theory in r²SCAN+rVV10 by our DFT code, on one shifted k-point, with the ions' part from the harmonic modes at Γ. One soft mode can dominate that part in a cell.", "known_error": "These weren't checked against measurements, and defect levels in a quenched cell's gap can inflate them. In 99 chalcogenide cells the electronic constant was a median 6% above that of a method in VASP, and the static one 9%.", "electronic_dielectric_constant": 8.13, "static_dielectric_constant": 16.1, "mean_born_charges_e": {"Ge": 2.5, "Sb": 3.2, "Se": -1.61, "Sn": 2.88}}, "run_times": ["r²SCAN+rVV10 relaxation, perturbation theory with a field and Allen–Feldman sums in our DFT code (100 atoms): 1,041 s on 16 vCPUs (AMD EPYC)."]}